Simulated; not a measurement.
{"formula": "TlMnVF6", "space_group": "C2", "property": "relaxed structure and formation energy", "method": {"name": "r²SCAN+U (U = 1.7 eV on Mn and 1 eV on V)", "program": "our DFT code", "known_error": "On oxides and halides with a U in our tests, it missed measured formation enthalpies by 0.03 eV per atom and volumes by 1% on average. Its competing phases and elements may have used any of our builds. Put on one zero, their energies agreed within 0.13 meV per atom in nine of ten, but about one magnetic run in fifty ended in another state."}, "notes": ["A learned potential took the relaxation's first steps, and DFT finished it. No distortion of lower symmetry was looked for, except any that an order of spins or orbitals brings, so the crystal may be unstable against one.", "The values with spin–orbit coupling rest on a further run, with no atom moved and the spins started along c. All the others leave it out. In our tests on six compounds, our DFT code and VASP differed by 0.01 eV per atom on average in the coupling's effect on the formation energy.", "The hull is built from a list of measured and predicted phases of these elements, in the same method. Most of those were relaxed by a learned potential and then loosely by DFT, which in a few left the potential's cell as it was.", "The energies of the metals with a U, and of O₂, F₂ and Cl₂, each have a shift that is fitted to measured formation enthalpies.", "In our tests on fluorides of Cr and Co, the method favoured the metal's higher valence by about 0.2 eV per metal atom, which bears on the energy above the hull.", "A label such as F1 counts that element's sites, in the structure's order.", "The crystal's structure is within 0.1 Å of space group P312.", "The formation energy is relative to hcp Tl, Mn's fitted energy, V's fitted energy and F₂'s fitted energy.", "Our list of phases has no other structure of this formula, so none was compared.", "In our tests on five chlorides and bromides, the gap in r²SCAN with a U was up to 1.5 eV too narrow. We have tested no fluoride, whose gap may be several eV too narrow.", "r²SCAN+U can choose the wrong magnetic order, or give one to a crystal that really has none.", "With a U, an order of the d orbitals can distort a crystal far more than it really does."], "caution": "Some of these results are doubtful; see the notes after them.", "values": {"formation_energy_eV_per_atom": -2.832, "energy_above_hull_meV_per_atom": 38, "band_gap_eV": 1.75, "gap_is_direct": true, "least_direct_gap_eV": 1.75, "density_g_per_cm3": 4.56, "volume_Å3_per_atom": 17.16, "magnetic_order": "ferromagnetic", "kind_of_order_is_decided_in_this_method": false, "net_moment_μB_per_formula_unit": 7.0, "formation_energy_with_spin_orbit_eV_per_atom": -2.809, "band_gap_with_spin_orbit_eV": 1.74, "dimensions_of_bonding": 3, "is_polar": false, "nearest_neighbours_Å": {"V–F": 1.94, "Mn–F": 2.12, "Tl–F": 2.77}, "neighbours": {"Tl": "6 F (2 at 2.77, 2 at 2.80 and 2 at 2.82 Å) [TlF₆ octahedron, angles 81 to 104°]", "Mn": "6 F (4 at 2.12 and 2 at 2.14 Å) [MnF₆ octahedron, angles 74 to 97°]", "V": "6 F (2 at 1.94, 2 at 1.95 and 2 at 1.97 Å) [VF₆ octahedron, angles 81 to 97°]", "F1": "1 V at 1.95 Å, 1 Mn at 2.12 Å (V–F–Mn 103°) and 1 Tl at 2.80 Å", "F2": "1 V at 1.94 Å, 1 Mn at 2.14 Å (V–F–Mn 103°) and 1 Tl at 2.82 Å", "F3": "1 V at 1.97 Å, 1 Mn at 2.12 Å (V–F–Mn 102°) and 1 Tl at 2.77 Å"}, "shortest_distances_of_other_pairs_Å": {"Mn–V": 3.18}, "lowest_mixture_of_other_formulas": [{"formula": "TlVF4", "space_group": "C2/c", "share_of_atoms": 0.667, "formation_energy_eV_per_atom": -2.828, "structure_is_by_analogy": true}, {"formula": "MnF2", "space_group": "P4_2/mnm", "share_of_atoms": 0.333, "formation_energy_eV_per_atom": -2.953, "structure_is_from": "the Materials Project"}], "energy_above_that_mixture_meV_per_atom": 38}, "structure": {"cell": {"a": 5.535, "b": 9.509, "c": 5.87, "beta": 90.41}, "sites": [["Tl", "2a", 0, 0, 0], ["Mn", "2b", 0, 0.3304, 0.5], ["V", "2b", 0, 0.6653, 0.5], ["F", "4c", 0.1151, 0.5088, 0.6875], ["F", "4c", 0.1741, 0.7996, 0.6868], ["F", "4c", 0.2052, 0.1797, 0.6836]], "relaxed_in": "r²SCAN+U (U = 1.7 eV on Mn and 1 eV on V)", "before_relaxation": {"source": "a calculated one from the Alexandria database", "space_group": "P312", "cell": {"a": 5.583, "c": 5.998}, "sites": [["Tl", "1a", 0, 0, 0], ["Mn", "1d", "1/3", "2/3", 0.5], ["V", "1f", "2/3", "1/3", 0.5], ["F", "6l", 0.3855, 0.0225, 0.317]]}}, "notes_on_the_results": {"notes": ["The crystal's relaxation began in space group P312 with 9 atoms in the primitive cell, and didn't keep that symmetry.", "Through its 6 F, Tl shares corners with 6 Mn and 6 V. Through its 6 F, Mn shares edges with 3 V, and corners with 6 Tl. Through its 6 F, V shares edges with 3 Mn, and corners with 6 Tl.", "The magnetic order is undecided, since the lowest states are too close to rank with confidence.", "The gap depends on the order: in r²SCAN+U and on the same k-points, another state, with opposed spins and no net moment, has a gap that is 0.08 eV wider.", "Occupations of the d shells' natural orbitals, out of 1 for each spin, with U = 1.7 eV on Mn and 1 eV on V: Mn, majority 1.00 × 3, 0.99 × 2 and minority 0.07 × 2, 0.03 × 2, 0.02; V, majority 0.99 × 2, 0.21, 0.19, 0.12 and minority 0.18, 0.17, 0.09, 0.07 × 2.", "The electrons with a U may settle in several states, and this is the lowest that a search found in this cell. The orbitals with a U have less symmetry than the starting structure, and the atoms were free to follow.", "The band gap is direct, at the zone-boundary point k = (0, 1, 0.5). Both edges of the gap belong to the majority spin. Here k is in the reciprocal axes of the conventional cell."]}, "run_times": {"relaxation_and_ground_state": ["The learned potential PET-OMat, first guess at the structure, which DFT may not use (9 atoms): 8 s on 4 vCPUs (AMD EPYC).", "Our DFT code, r²SCAN+U single point (9 atoms, 4×4×4 k-mesh, spin-polarised): 39 s on 4 vCPUs (Intel Xeon).", "Our DFT code, r²SCAN+U search for the lowest filling of the orbitals, 3 runs (9 atoms, 3×3×3 k-mesh, spin-polarised, light settings): 26 s to 3.7 min each on 4 vCPUs (Intel Xeon), summing to 4.9 min.", "Our DFT code, r²SCAN+U single point, 18 runs (spin-polarised): from 15 s (9 atoms, 32 k-points, light settings) to 37 s (18 atoms, 32 k-points, light settings) on 4 vCPUs (Intel Xeon), summing to 8.5 min.", "Our DFT code, r²SCAN+U single point, 5 runs (spin-polarised, light settings): from 14 s (18 atoms, 32 k-points) to 28 s (36 atoms, 16 k-points) on 16 vCPUs (Intel Xeon), summing to 97 s.", "Our DFT code, r²SCAN+U relaxation (9 atoms, 4×4×4 k-mesh, spin-polarised, 9 steps): 1.8 min on 4 vCPUs (Intel Xeon).", "Our DFT code, r²SCAN+U relaxation, 6 runs (spin-polarised): from 13 s (9 atoms, 60 k-points, 2 steps) to 83 s (36 atoms, 64 k-points, 2 steps) on 16 vCPUs (Intel Xeon), summing to 3.5 min.", "Our DFT code, r²SCAN+U single point with band energies, 3 runs (9 atoms, 256 k-points, spin-polarised): from 22 s (bands at 45 k-points) to 31 s (bands at 135 k-points) on 16 vCPUs (Intel Xeon), summing to 80 s.", "Our DFT code, r²SCAN+U single point with band energies (9 atoms, 36 k-points, bands at 14 k-points, spin-polarised): 17 s on 4 vCPUs (Intel Xeon).", "Our DFT code, r²SCAN+U+SOC single point with band energies (9 atoms, 36 k-points, bands at 14 k-points): 16 s on 16 vCPUs (Intel Xeon).", "Together these used 2.9 vCPU-hours."]}}